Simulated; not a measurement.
{"material": "amorphous Zr₀.₇Ca₀.₃O₁.₇ on Si₃Ge", "family": "amorphous insulators on silicon, germanium and other cubic channels", "design": {"channel": "Si3Ge", "host": "Zr", "guest": "Ca", "share": 0.3, "nitrogen": 0}, "what": "one cell of amorphous Zr₀.₇Ca₀.₃O₁.₇", "formula": "Ca11Zr26O63", "method": "Quenched from the melt with the learned potential PET-MAD, which also gave the vibrations, and relaxed with its cell in r²SCAN (our DFT code). The gap with vibrations is from one snapshot, so its difference from the gap at rest is noisy. A gap is at Γ. It passes over one filled level for every 20 anions, and up to as many empty ones that are spread over fewer than ten atoms. The optical permittivity is from r²SCAN in VASP.", "check_against_measurements": {"summary": "This method failed its check, against internal photoemission from one group on 12 channels and photoemission from seven groups on silicon. Between channels, a change in the insulator's conduction edge over the channel's valence edge was 0.68 eV off (root mean square), where 0.5 was allowed and predicting no change gives 0.70. A change of insulator was 0.69 eV off for electrons, against 0.64, and 0.87 for holes, against 0.92. Without silica, both were about twice as far off as predicting no change. Against internal photoemission, the conduction edges of insulators other than silica lay 0.5 eV too low on silicon, on average, and 0.5 eV too high on germanium. Barriers for holes were 0.7 eV too high on average, and Al₂O₃'s and HfO₂'s on silicon 0.9 to 2.3 eV too high. Nine of the alloy channels weren't compared, SiGe among them. The channel's gap, which the barrier for electrons subtracts, is unchecked, as are the density, the permittivity and the bonds.", "properties": {}}, "caveats": ["By our own rule, a cell is partly crystallised if its cations' strongest Bragg peak is over half a perfect crystal's. Glassy ones have 0.15 to 0.4 of it, and some lie between.", "The hybrid's gaps of these glasses can miss those of real films by about 2 eV either way. Silica's is 9.9 eV against a measured 8.9 (Afanas'ev and Stesmans, 2000)."], "quench_ps": 13.8, "partly_crystallised": false, "density_g_cm3": 4.28, "optical_permittivity_zz": 3.8, "gap_ev": {"r2scan": 4.241, "hse06": 5.287, "dielectric_dependent_pbe0": 6.174, "dielectric_dependent_pbe0_with_vibrations": 5.898}, "cations": {"Ca": {"anions_around": 5.818, "median_bond_angstrom": 2.359}, "Zr": {"anions_around": 6.269, "median_bond_angstrom": 2.133}}, "largest_force_left_ev_angstrom": 0.049, "structure_from_learned_potential": {"lattice_angstrom": [[11.412, 0.0, 0.0], [0.0, 11.412, 0.0], [0.0, 0.0, 11.412]], "sites_fractional": [["O", 0.83, 0.9053, 0.0514], ["Zr", 0.6945, 0.8842, 0.6466], ["O", 0.7915, 0.1933, 0.3814], ["O", 0.4547, 0.7044, 0.3093], ["Zr", 0.7118, 0.8448, 0.1604], ["Zr", 0.4755, 0.3825, 0.6075], ["O", 0.409, 0.0094, 0.5407], ["Zr", 0.0348, 0.6077, 0.2217], ["O", 0.0755, 0.736, 0.9297], ["O", 0.2198, 0.7366, 0.7072], ["Ca", 0.6079, 0.0965, 0.408], ["O", 0.5795, 0.953, 0.7996], ["O", 0.2166, 0.0093, 0.2461], ["O", 0.9619, 0.7236, 0.3332], ["O", 0.6088, 0.2521, 0.2541], ["Ca", 0.3275, 0.8281, 0.1763], ["Ca", 0.942, 0.0552, 0.7554], ["Zr", 0.4472, 0.9322, 0.9266], ["O", 0.2906, 0.1607, 0.6888], ["Zr", 0.565, 0.36, 0.12], ["O", 0.1075, 0.4711, 0.862], ["O", 0.3359, 0.8037, 0.9681], ["Zr", 0.7639, 0.2703, 0.9061], ["Ca", 0.7409, 0.5539, 0.0102], ["O", 0.4218, 0.4622, 0.4621], ["O", 0.8039, 0.9032, 0.7825], ["O", 0.3581, 0.4101, 0.7308], ["O", 0.758, 0.3514, 0.7482], ["O", 0.2384, 0.2459, 0.9606], ["Zr", 0.7345, 0.2286, 0.6248], ["Zr", 0.9906, 0.5858, 0.9387], ["O", 0.1852, 0.0192, 0.0], ["Ca", 0.7806, 0.5349, 0.676], ["O", 0.0371, 0.2642, 0.4057], ["O", 0.0764, 0.2116, 0.7959], ["O", 0.2982, 0.2297, 0.4729], ["O", 0.1131, 0.9669, 0.7832], ["O", 0.4077, 0.0998, 0.876], ["O", 0.3485, 0.9239, 0.7613], ["Zr", 0.2678, 0.1375, 0.1168], ["Zr", 0.3395, 0.8284, 0.5952], ["Ca", 0.4258, 0.2992, 0.88], ["Ca", 0.9875, 0.0276, 0.0923], ["O", 0.4019, 0.0026, 0.0926], ["O", 0.5203, 0.8103, 0.601], ["O", 0.6083, 0.2898, 0.4965], ["Zr", 0.5393, 0.6382, 0.5283], ["O", 0.0797, 0.4585, 0.1048], ["Zr", 0.0686, 0.3205, 0.9447], ["Zr", 0.293, 0.053, 0.4077], ["O", 0.65, 0.5414, 0.4091], ["O", 0.6214, 0.3885, 0.9557], ["O", 0.7091, 0.7073, 0.587], ["O", 0.5726, 0.5222, 0.6511], ["O", 0.9226, 0.5997, 0.5356], ["O", 0.2392, 0.2707, 0.2381], ["O", 0.6397, 0.0503, 0.5951], ["Zr", 0.1944, 0.826, 0.8514], ["Ca", 0.2999, 0.5922, 0.3623], ["O", 0.1103, 0.3981, 0.5906], ["O", 0.1758, 0.7109, 0.2241], ["O", 0.633, 0.696, 0.101], ["Ca", 0.215, 0.533, 0.6995], ["O", 0.6956, 0.4609, 0.1915], ["O", 0.7412, 0.1364, 0.7863], ["Zr", 0.7379, 0.9997, 0.919], ["O", 0.4335, 0.2355, 0.0953], ["Ca", 0.092, 0.8697, 0.3393], ["Zr", 0.0778, 0.3344, 0.2364], ["O", 0.7149, 0.7456, 0.3126], ["O", 0.5311, 0.2363, 0.7085], ["O", 0.8931, 0.1483, 0.5953], ["O", 0.9118, 0.6244, 0.0941], ["O", 0.8267, 0.8926, 0.5181], ["Zr", 0.9814, 0.4459, 0.4751], ["O", 0.6459, 0.9828, 0.2499], ["O", 0.8967, 0.3737, 0.9603], ["Zr", 0.5493, 0.0883, 0.1459], ["O", 0.3608, 0.6603, 0.5446], ["Zr", 0.1639, 0.2281, 0.579], ["O", 0.0577, 0.2155, 0.1069], ["O", 0.8214, 0.3796, 0.5252], ["O", 0.6559, 0.1588, 0.0176], ["O", 0.1153, 0.4949, 0.3456], ["O", 0.8482, 0.5978, 0.8495], ["Zr", 0.4726, 0.0716, 0.6941], ["Zr", 0.2159, 0.1034, 0.8394], ["Zr", 0.7337, 0.3657, 0.3602], ["Zr", 0.5869, 0.608, 0.2514], ["O", 0.9024, 0.4263, 0.3086], ["Ca", 0.4089, 0.3107, 0.3302], ["O", 0.463, 0.4768, 0.2008], ["O", 0.6014, 0.9305, 0.0301], ["O", 0.2597, 0.8719, 0.4436], ["O", 0.8789, 0.1138, 0.9478], ["O", 0.4317, 0.1039, 0.3041], ["Zr", 0.9407, 0.1129, 0.4238], ["O", 0.1204, 0.0723, 0.4967], ["Zr", 0.8284, 0.7315, 0.4495], ["O", 0.9569, 0.0035, 0.2917]]}, "structure_after_r2scan": {"lattice_angstrom": [[11.433, -0.242, 0.08], [-0.242, 11.29, -0.184], [0.08, -0.184, 11.492]], "sites_fractional": [["O", 0.8258, 0.909, 0.0469], ["Zr", 0.6905, 0.8786, 0.6441], ["O", 0.7904, 0.1921, 0.3689], ["O", 0.4851, 0.6884, 0.3606], ["Zr", 0.7067, 0.8533, 0.1609], ["Zr", 0.4674, 0.3647, 0.5875], ["O", 0.4121, 0.0106, 0.5346], ["Zr", 0.0228, 0.6007, 0.2287], ["O", 0.09, 0.7281, 0.9565], ["O", 0.1994, 0.7365, 0.7021], ["Ca", 0.5942, 0.0924, 0.4115], ["O", 0.5794, 0.9439, 0.7981], ["O", 0.2095, 0.0125, 0.2497], ["O", 0.9574, 0.7127, 0.3466], ["O", 0.6077, 0.2581, 0.2566], ["Ca", 0.2556, 0.8474, 0.1249], ["Ca", 0.947, 0.0586, 0.745], ["Zr", 0.4489, 0.9296, 0.925], ["O", 0.3062, 0.1442, 0.6958], ["Zr", 0.5771, 0.3587, 0.1148], ["O", 0.1242, 0.4697, 0.8664], ["O", 0.3347, 0.7954, 0.9498], ["Zr", 0.7692, 0.275, 0.9062], ["Ca", 0.7365, 0.5736, 0.0053], ["O", 0.4367, 0.4692, 0.4527], ["O", 0.8042, 0.9057, 0.778], ["O", 0.3258, 0.3759, 0.6984], ["O", 0.7679, 0.352, 0.7498], ["O", 0.2469, 0.2377, 0.9592], ["Zr", 0.7299, 0.2283, 0.6267], ["Zr", 0.9964, 0.5739, 0.9462], ["O", 0.1895, 0.0018, 0.0016], ["Ca", 0.7741, 0.5349, 0.6804], ["O", 0.0236, 0.2733, 0.3859], ["O", 0.0976, 0.211, 0.7847], ["O", 0.3299, 0.2424, 0.489], ["O", 0.1037, 0.9631, 0.7902], ["O", 0.4195, 0.0983, 0.8783], ["O", 0.3395, 0.925, 0.7616], ["Zr", 0.2704, 0.1371, 0.1213], ["Zr", 0.3296, 0.8264, 0.5951], ["Ca", 0.4285, 0.3007, 0.8685], ["Ca", 0.9824, 0.0306, 0.0925], ["O", 0.3981, 1.0, 0.0914], ["O", 0.5093, 0.8091, 0.6035], ["O", 0.6106, 0.2876, 0.4943], ["Zr", 0.5267, 0.6319, 0.5303], ["O", 0.0827, 0.4582, 0.1033], ["Zr", 0.0814, 0.3174, 0.9431], ["Zr", 0.2898, 0.0599, 0.4149], ["O", 0.676, 0.5532, 0.4146], ["O", 0.6289, 0.3966, 0.951], ["O", 0.6961, 0.6997, 0.5989], ["O", 0.5539, 0.5081, 0.6535], ["O", 0.9173, 0.5973, 0.5448], ["O", 0.2437, 0.2719, 0.2435], ["O", 0.6384, 0.0478, 0.5947], ["Zr", 0.1856, 0.8227, 0.8493], ["Ca", 0.3, 0.6044, 0.3587], ["O", 0.1085, 0.4022, 0.5896], ["O", 0.1657, 0.7121, 0.2337], ["O", 0.6213, 0.7011, 0.105], ["Ca", 0.2189, 0.538, 0.694], ["O", 0.7039, 0.4653, 0.1909], ["O", 0.7315, 0.1375, 0.7917], ["Zr", 0.7403, 0.9999, 0.9136], ["O", 0.4346, 0.2368, 0.0993], ["Ca", 0.0803, 0.8679, 0.3511], ["Zr", 0.0881, 0.3368, 0.2349], ["O", 0.7289, 0.7501, 0.2988], ["O", 0.5339, 0.2373, 0.7041], ["O", 0.8778, 0.1394, 0.5897], ["O", 0.9103, 0.6186, 0.096], ["O", 0.8152, 0.877, 0.5151], ["Zr", 0.984, 0.4491, 0.4769], ["O", 0.6374, 0.9879, 0.2503], ["O", 0.9137, 0.374, 0.9543], ["Zr", 0.5468, 0.0914, 0.1471], ["O", 0.3424, 0.6519, 0.5521], ["Zr", 0.1952, 0.2495, 0.6087], ["O", 0.0705, 0.2128, 0.1022], ["O", 0.8242, 0.3731, 0.5235], ["O", 0.6625, 0.1793, 0.0321], ["O", 0.122, 0.4956, 0.3458], ["O", 0.8598, 0.5949, 0.8531], ["Zr", 0.4779, 0.0646, 0.6938], ["Zr", 0.224, 0.0925, 0.8399], ["Zr", 0.7388, 0.3634, 0.3586], ["Zr", 0.5994, 0.6077, 0.2581], ["O", 0.9036, 0.4463, 0.3104], ["Ca", 0.4149, 0.3169, 0.3202], ["O", 0.4738, 0.4797, 0.1936], ["O", 0.6014, 0.9416, 0.0273], ["O", 0.2438, 0.8786, 0.4555], ["O", 0.8841, 0.119, 0.9394], ["O", 0.4255, 0.1076, 0.3016], ["Zr", 0.9368, 0.122, 0.4209], ["O", 0.1301, 0.1063, 0.5037], ["Zr", 0.8128, 0.7087, 0.4503], ["O", 0.9557, 0.0036, 0.2938]]}, "run_times": ["r²SCAN and HSE06 on the channel's crystal in our DFT code (8 atoms): 120 s on 16 vCPUs (Intel Xeon).", "melt, quench and vibrations of the glass with PET-MAD, 6 runs (100 atoms): 851 to 1,569 s each on 4 vCPUs (AMD EPYC, Intel Xeon).", "r²SCAN relaxation of the glass in our DFT code, 6 runs (100 atoms): 178 to 319 s each on 16 vCPUs (Intel Xeon).", "levels of the glass in our DFT code, once with HSE06 and twice with dielectric-dependent PBE0, 6 runs (100 atoms): 159 to 782 s each on 16 vCPUs (AMD EPYC, Intel Xeon).", "melt and quench of the insulator on the channel with PET-MAD, 10 runs (220 atoms): 408 to 1,580 s each on 16 vCPUs (AMD EPYC, Intel Xeon).", "r²SCAN relaxation of the stack in our DFT code, 10 runs (220 atoms): 159 to 404 s each on 16 vCPUs (AMD EPYC, Intel Xeon)."]}